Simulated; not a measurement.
{"step": "RhF6* + H* → RhF5* + HF*", "covered_by": "H*, 12 in the cell, or 11.9 a nm²", "face": "RhAl(110)", "about": "Part of a network of reactions for the thermal atomic layer deposition of RhAl on itself. The slab was cut from the crystal at rev-vdW-DF2's lattice (a = 2.990 Å), and is 6.4 Å thick, with its lowest 50% of atoms held and Al and Rh outermost. In rev-vdW-DF2 it had the lowest surface energy of 8 endings of 5 low-index faces that aren't polar, each in its smallest cell, at chemical potentials midway between those of the film's equilibria with its two neighbouring solids. In rev-vdW-DF2's tests of this slab with Cl, CO and an adatom, a finer k-mesh than the energies' moved an energy of adsorption by up to 0.04 eV (2.3%), a wider cell (where the site was the same) by 0.009 eV (0.5%), and more held layers by 0.06 eV (3.7%), where the percentages are of those energies' mean size.", "method": "Plane-wave PAW DFT in our DFT code. rev-vdW-DF2 made the structures and vibrations, from starts that learned potentials proposed, and r²SCAN+rVV10, optB88-vdW and RPBE are single points on those structures. optB88-vdW is close kin to rev-vdW-DF2, so their agreement shows little. RPBE has no dispersion, so it binds large fragments too weakly, to the slab and to each other. A star marks what is adsorbed. Energies are electronic, with no zero-point energy unless they say so. PET-MAD ran with D3 dispersion. The slab is Al32Rh32, with its lowest 32 atoms held, in a cell of 1.01 nm² by 25 Å, with a dipole correction. Its k-mesh is 2×2 shifted for structures and 3×3 for energies, which are extrapolated from a Gaussian smearing of 0.2 eV. Each energy had a search for lower electronic states. rev-vdW-DF2's also tested for a magnet, and the other methods have spin only where it found one. In a bond or a structure the slab's atoms are marked (s) and the layer's (l), and z is from the slab's highest atom under the layer alone. Atoms count as bonded within 1.22 times the sum of their covalent radii plus 0.1 Å, and hollows of different stacking aren't told apart. The layer's copies are spectators, and whatever the equation names is added to them. Every structure has that same count, which stay whole on the slab but are arranged anew, and its energy is taken against the layer alone, as its own search arranged it, which needn't be the lowest way. What is added can squeeze the spectators into the rest of a small cell, which can cost more than on a wide face at this coverage. Only a metal atom that is added, bare or in a complex, may bond to spectators, and not if one of its ligands is their like. Any other bond to one counts as another species, and so as another step. Whether such a layer would form, or last at a process's temperature, isn't tested here. Each reactant and product is at its lowest found, in a cell of its own with the whole layer. But RhF6* was sought by landing the free molecule, so a lower form may lie behind a barrier. A path may pass through such a form, and the values still count from the given one.", "the_layer_alone_in_rev-vdW-DF2": {"copies_by_their_bonds": {"H to 1 Rh": 8, "H to 1 Al and 1 Rh": 4}}, "search": "The learned potential PET-MAD began 36 scans and 80 guesses with the bonds half made, and refined the lowest.", "known_errors": ["Against 15 barriers of small molecules on Ru, Rh, Ir and NiAl, derived from measurements (three are those of functionals that match molecular beams, one of them RPBE), the mean absolute error was 0.41 eV (46% of the mean size) in rev-vdW-DF2, 0.50 (55%) in r²SCAN+rVV10, 0.35 (39%) in optB88-vdW and 0.16 (18%) in RPBE. On average rev-vdW-DF2 put the 7 from the gas 0.56 eV (77%) too low, the 5 splittings on the surface 0.29 eV (31%) too low and the 3 recombinations 0.28 eV (22%) too high. In rev-vdW-DF2, 29 differences between them of over 0.2 eV (0.87 on average) were 58% off, and 86% had the right sign. So rev-vdW-DF2 missed our pass mark (0.2 eV and 25%, with differences under 50% off and 85% right in sign). RPBE met it. Trends between faces are barely tested. No measured case had a halogen, a precursor or a large ligand, or was on Mo or a silicide.", "In all 26 whole reactions that were checked against tabulated enthalpies (of metal halides, carbonyls and RuO₄), all four methods put the way from the gaseous precursor to the film too far uphill, by a mean 1.6 to 1.9 eV a molecule (47% to 57% of the mean size). Their spread doesn't show this error, and how it's shared among the steps is unknown.", "That check is of clean faces. Among spectators only two values were checked, water's binding among O on Ru and CO's barrier to burning among O on Rh (with 0.44 of a layer, against the measured 0.5), and the mean absolute error was 0.18 eV (20% of the mean size) in rev-vdW-DF2, 0.33 (37%) in r²SCAN+rVV10, 0.18 (21%) in optB88-vdW and 0.27 (30%) in RPBE. These are too few for a pass.", "A lower arrangement may exist. A fragment that is no step's reactant has seldom had such a start.", "Of 161 random states and tops on covered faces, a search twice as long from another seed found one lower by over 0.1 eV for 29 (18%), by 1.12 eV at most, and only a higher one for 25. It found one for 1 of the 2 that had none.", "In 14 random cases with no spin in the narrower cells, VASP's r²SCAN+rVV10 gave the saddles' heights over their two ends within 0.008 eV of this program's on average (1.0% of their mean size), and 0.04 eV at worst."], "outcome": "Its barrier is unknown, which doesn't show that the step is slow. At the top that was found, a spectator had reacted or been pushed off, or an atom of the slab had left its site. That may mean that the layer leaves it no room or reacts with it, or only that the search failed.", "notes": ["RhF6* has no energy on this layer, as no state was found in which both stay whole, with no bond between them that would count as another species."], "run_times": ["a search for a fragment's layers with the learned potential PET-MAD (88 atoms): 1,037 s on 16 vCPUs (AMD EPYC).", "anneals by molecular dynamics, and relaxations with a learned potential, and not DFT (76 atoms): 108 s on one shared H100.", "relaxations with a learned potential, and not DFT (76 atoms): 1 s on one shared H100.", "rev-vdW-DF2 relaxation of a slab in our DFT code, 4 runs (76 atoms): 35 to 62 s each on 16 vCPUs (AMD EPYC).", "rev-vdW-DF2 single point on a slab in our DFT code, with a search for lower electronic states, 3 runs (76 to 84 atoms): 25 to 477 s each on 16 vCPUs (AMD EPYC, Intel Xeon).", "a search for a fragment's poses with the learned potential PET-MAD (71 atoms): 1,091 s on 16 vCPUs (AMD EPYC).", "a search for a step's saddles with the learned potential PET-MAD, 2 runs (72 to 84 atoms): 2,003 to 3,047 s each on 16 vCPUs (AMD EPYC, Intel Xeon).", "a search for a fragment's poses among spectators with the learned potential PET-MAD (83 atoms): 795 s on 16 vCPUs (AMD EPYC).", "rev-vdW-DF2 search for a saddle and its ends in our DFT code, with the learned potential PET-MAD choosing the steps (84 atoms): 1,429 s on 16 vCPUs (AMD EPYC).", "r²SCAN+rVV10 single point on a slab in our DFT code, with a search for lower electronic states, 2 runs (76 to 84 atoms): 96 to 388 s each on 16 vCPUs (AMD EPYC, Intel Xeon).", "optB88-vdW single point on a slab in our DFT code, with a search for lower electronic states, 2 runs (76 to 84 atoms): 39 to 508 s each on 16 vCPUs (AMD EPYC, Intel Xeon).", "RPBE single point on a slab in our DFT code, with a search for lower electronic states, 2 runs (76 to 84 atoms): 33 to 156 s each on 16 vCPUs (AMD EPYC).", "rev-vdW-DF2 force constants of an adsorbate by finite differences in our DFT code, 2 runs (84 atoms): 362 to 1,038 s each on 16 vCPUs (AMD EPYC, Intel Xeon)."]}